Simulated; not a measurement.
{"material": "amorphous Si₂₁Te₇₉", "family": "selector and phase-change alloys", "design": {"base": "Te", "second": "Si", "second_percent": 21, "third": null, "third_percent": 0, "fourth": null, "fourth_percent": 0}, "nominal_atomic_percent": {"Si": 21.0, "Te": 79.0}, "method": "One cell of this glass, which learned potentials quenched from the melt and DFT then relaxed. One cell's values scatter about the glass's. The melts were cooled under a load, which was chosen to bring six trial glasses near their measured densities. So fast a quench leaves more disorder than a real glass has, and the composition may really crystallise or unmix. VASP then calculated the cells in r²SCAN+rVV10 at one k-point, without spin. A cell counts as relaxed if no force is over 0.15 eV/Å. A learned potential proposes how the ions follow a strain or a field, and directions in which it slides are pinned. That can leave one cell's modulus a fifth too high. The moduli are Voigt's averages, an upper bound. Neighbours are counted within 0.4 Å of the sum of their covalent radii but not across four-membered rings, and their means are over the atoms. The mean bond length averages each kind of bond's median. The formation energy is from the elements' crystals and molecules, whose runs had their own cutoff and k-meshes, with no correction. The electrons' responses are plain r²SCAN's. The spectrum is of independent electrons on a finer mesh, with the empty bands raised by HSE06's shift. Tauc's line is fitted where α is 100,000 to 400,000 per cm. The index is at 1550 nm, from that spectrum alone. The index leaves out the defects' absorption, below the Tauc gap or under 0.25 eV in r²SCAN. A nearly gapless cell's index can be a fifth from the others'.", "check_against_measurements": {"summary": "Against measurements on chalcogenide films and glasses, this method's mean error, and its root-mean-square error in a change, were: density 3% low and 4% (32 cases, and 1 with no value); Young's modulus 14% low and 20% (32 cases); index 7% high and 11% (18 cases); dielectric constant κ 4% high and 24% (8 cases, and 2 with no value); Tauc gap 22% low and 29% (27 cases). Over amorphous materials of all sorts, they were 1% high and 2% for 50 bond lengths, and 1% high and 13% for 53 coordination numbers. Between like materials the Tauc gap did no better than predicting no change. There were too few cases to judge dielectric constant κ. No formation energy or thermal conductivity was compared.", "properties": {"density": {"bar": "met", "least_change_taken_as_resolved": "10%"}, "Young's modulus": {"bar": "missed, with an error in a change of 20%, against a bar of 13% and 44% for predicting no change", "least_change_taken_as_resolved": "22%"}, "refractive index": {"bar": "missed, with an error in a change of 11%, against a bar of 3.5% and 22% for predicting no change", "least_change_taken_as_resolved": "13%"}, "mean bond length": {"bar": "missed, with an error in a change of 2.7% among films, against a bar of 2% and 22% for predicting no change", "least_change_taken_as_resolved": "4%"}, "mean coordination number": {"bar": "missed, with an error in a change of 13% (15% among films), against a bar of 10% and 69% for predicting no change", "least_change_taken_as_resolved": "17%"}}, "failed": {"Tauc gap, between like materials": "an error in a change of 29%, against a bar of 9% and 24% for predicting no change"}}, "atoms_in_the_cell": {"Si": 21, "Te": 79}, "density_g_per_cm3": 4.905, "youngs_modulus_gpa": 17.578, "mean_coordination": 2.5, "mean_bond_length_angstrom": 2.635, "formation_energy_ev_per_atom": 0.046, "bulk_modulus_gpa": 14.406, "shear_modulus_gpa": 6.778, "failures": [], "structure_from_the_learned_potential": {"cubic_cell_side_angstrom": 15.257, "positions_angstrom": {"Si": [[4.502, 13.43, 1.61], [7.695, 12.21, 9.183], [0.398, 2.918, 2.596], [6.333, 0.759, 15.246], [7.802, 14.105, 12.492], [4.518, 8.637, 2.167], [6.966, 10.987, 11.06], [10.254, 13.477, 6.431], [13.968, 13.482, 12.318], [13.133, 11.748, 0.223], [1.872, 3.582, 11.725], [4.111, 13.423, 7.428], [11.74, 9.276, 2.614], [8.348, 8.909, 2.43], [14.262, 4.18, 14.429], [12.061, 3.005, 1.936], [2.283, 1.117, 9.621], [9.889, 1.965, 6.155], [0.553, 13.2, 8.973], [10.782, 11.377, 3.13], [4.505, 8.965, 11.045]], "Te": [[14.699, 4.475, 11.922], [13.983, 9.853, 1.653], [4.471, 11.497, 11.038], [3.77, 6.21, 1.959], [8.341, 8.046, 6.449], [1.244, 9.475, 13.327], [6.037, 11.714, 7.319], [10.571, 7.545, 10.094], [6.93, 14.171, 1.625], [12.37, 14.358, 10.593], [5.465, 6.45, 7.999], [0.342, 3.511, 6.088], [12.332, 0.654, 2.844], [4.07, 14.692, 5.242], [1.237, 7.399, 3.012], [13.15, 7.838, 13.164], [1.849, 1.078, 12.129], [0.491, 0.3, 8.061], [8.371, 11.073, 3.746], [14.98, 0.748, 3.651], [6.667, 6.46, 13.895], [13.98, 6.469, 0.202], [3.644, 12.306, 3.754], [9.954, 11.603, 8.199], [4.025, 11.881, 14.939], [10.857, 12.593, 0.912], [15.111, 13.228, 0.614], [3.046, 5.144, 13.223], [8.815, 1.084, 4.071], [13.804, 4.602, 2.881], [4.493, 15.116, 9.281], [12.873, 4.111, 7.835], [8.289, 11.694, 13.068], [8.291, 2.242, 14.703], [12.089, 12.605, 4.898], [9.049, 5.277, 9.008], [8.605, 4.095, 11.488], [11.437, 3.099, 10.004], [13.931, 15.104, 14.236], [5.687, 4.682, 11.991], [8.084, 14.54, 10.011], [1.111, 13.145, 11.464], [5.731, 2.325, 6.648], [3.848, 8.373, 13.436], [10.833, 6.233, 12.545], [6.977, 8.464, 10.78], [11.459, 0.307, 7.263], [0.085, 6.199, 7.013], [11.047, 4.106, 5.48], [13.551, 1.71, 11.152], [8.341, 6.904, 3.98], [12.011, 3.053, 14.641], [9.871, 3.895, 2.7], [4.903, 9.249, 4.557], [2.925, 0.123, 1.412], [11.075, 8.919, 6.494], [4.644, 2.341, 0.946], [14.278, 9.563, 7.62], [13.787, 8.15, 10.053], [2.588, 10.103, 1.335], [2.168, 11.789, 7.641], [7.957, 14.131, 5.647], [6.489, 5.053, 1.006], [2.342, 3.495, 4.083], [2.62, 3.611, 9.332], [13.515, 12.149, 8.729], [3.14, 7.726, 9.288], [1.863, 7.885, 5.64], [12.981, 11.257, 12.985], [12.344, 7.626, 4.447], [0.931, 9.563, 10.584], [6.513, 9.199, 0.729], [10.222, 8.378, 0.823], [6.479, 4.105, 4.708], [9.709, 0.14, 13.548], [4.615, 6.176, 5.375], [5.487, 14.959, 13.106], [8.133, 2.4, 8.023], [0.998, 2.936, 0.135]]}}, "structure_relaxed_by_dft": {"cubic_cell_side_angstrom": 15.343, "positions_angstrom": {"Si": [[4.437, 13.495, 1.605], [7.754, 12.34, 9.263], [0.398, 3.024, 2.588], [6.382, 0.749, 0.033], [7.884, 14.231, 12.605], [4.544, 8.615, 2.199], [7.041, 11.099, 11.14], [10.218, 13.585, 6.446], [14.252, 13.562, 12.528], [13.212, 11.769, 0.32], [1.98, 3.603, 11.819], [4.141, 13.543, 7.485], [11.79, 9.269, 2.729], [8.341, 8.955, 2.456], [14.401, 4.317, 14.477], [12.181, 3.062, 1.86], [2.37, 1.172, 9.652], [9.818, 1.925, 6.036], [0.608, 13.356, 9.079], [10.822, 11.37, 3.204], [4.513, 9.13, 11.119]], "Te": [[14.955, 4.647, 11.975], [14.025, 9.859, 1.757], [4.565, 11.667, 11.142], [3.834, 6.173, 2.081], [8.519, 8.108, 6.594], [1.165, 9.53, 13.388], [6.094, 11.855, 7.393], [10.426, 7.28, 10.083], [6.899, 14.153, 1.597], [12.657, 14.553, 10.841], [5.486, 6.614, 8.094], [0.14, 3.374, 6.144], [12.436, 0.724, 2.791], [4.085, 14.714, 5.239], [1.232, 7.366, 3.099], [13.009, 7.683, 12.978], [1.887, 1.089, 12.166], [0.55, 0.349, 8.124], [8.396, 11.117, 3.794], [15.084, 0.815, 3.583], [6.751, 6.357, 13.979], [13.861, 6.596, 0.085], [3.591, 12.361, 3.743], [9.993, 11.719, 8.246], [3.936, 11.844, 15.106], [10.889, 12.524, 0.93], [15.135, 13.245, 0.9], [3.228, 5.085, 13.322], [8.822, 0.963, 3.944], [13.875, 4.712, 2.83], [4.585, 15.307, 9.252], [12.848, 4.069, 7.867], [8.339, 11.805, 13.175], [8.379, 2.206, 14.854], [12.057, 12.803, 4.873], [8.939, 5.051, 8.967], [8.563, 3.72, 11.38], [11.645, 3.076, 10.177], [14.171, 15.14, 14.493], [5.822, 4.56, 12.062], [8.181, 14.664, 10.127], [1.266, 13.184, 11.543], [5.638, 2.417, 6.356], [3.779, 8.466, 13.453], [10.745, 5.986, 12.488], [6.986, 8.563, 10.921], [11.387, 0.348, 7.298], [15.269, 6.009, 7.215], [10.967, 4.092, 5.359], [13.86, 1.833, 11.282], [8.522, 7.013, 4.09], [12.203, 3.024, 14.642], [9.937, 3.886, 2.647], [5.002, 9.181, 4.622], [2.938, 0.093, 1.036], [11.189, 9.135, 6.553], [4.707, 2.308, 1.074], [14.518, 10.008, 7.434], [13.932, 8.327, 9.57], [2.566, 10.055, 1.437], [2.216, 11.89, 7.768], [7.915, 14.201, 5.6], [6.553, 5.121, 1.099], [2.266, 3.493, 4.219], [2.729, 3.662, 9.402], [13.634, 12.387, 8.799], [3.171, 7.881, 9.358], [1.63, 7.802, 5.79], [13.279, 11.294, 13.152], [12.426, 7.657, 4.584], [0.819, 9.722, 10.657], [6.506, 9.268, 0.742], [10.256, 8.358, 0.923], [6.639, 4.46, 4.803], [9.8, 0.097, 13.742], [4.576, 6.396, 5.477], [5.586, 15.151, 13.16], [7.969, 2.232, 7.841], [1.1, 3.19, 0.16]]}}, "run_times": ["melt and quench on a learned NEP in LAMMPS, and an anneal on PET-MAD-S 1.6, 6 runs (100 atoms): 992 to 1,423 s each on 4 vCPUs (AMD EPYC, Intel Xeon).", "r²SCAN+rVV10 relaxation in VASP, 6 runs (100 atoms): 396 to 2,559 s each on 16 vCPUs (AMD EPYC, Intel Xeon).", "r²SCAN response to a field in VASP, 2 runs (100 atoms): 2,568 to 2,966 s each on 16 vCPUs (AMD EPYC, Intel Xeon).", "r²SCAN+rVV10 force constants in VASP, 2 runs (100 atoms): 705 to 1,020 s each on 16 vCPUs (AMD EPYC, Intel Xeon).", "r²SCAN+rVV10 elastic constants in VASP, 6 runs (100 atoms): 931 to 1,253 s each on 16 vCPUs (AMD EPYC, Intel Xeon).", "HSE06 levels in VASP, 4 runs (100 atoms): 154 to 208 s each on 16 vCPUs (AMD EPYC).", "r²SCAN optical spectrum in VASP, 4 runs (100 atoms): 598 to 1,017 s each on 16 vCPUs (AMD EPYC, Intel Xeon).", "r²SCAN response to a field in VASP, with no result, 2 runs: 98 to 6,833 s each on 16 vCPUs (AMD EPYC)."]}